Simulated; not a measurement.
{"formula": "RbNdMo2O8", "space_group": "Pbcn", "property": "point defect", "of": {"defect": "N on O's site", "site": ["O", "8d", 0.2452, 0.4629, 0.0011]}, "method": {"name": "r²SCAN supercell at one k-point, searched from several starting structures in PBEsol, corrected for its size, and set against HSE06's band edges", "program": "VASP 6.6.1, with our DFT code for the band edges and the permittivity, and pydefect 0.10.1 for the correction", "known_error": "Twenty-four acceptors' levels were 0.26 eV from measured ones on average, and mostly too deep; formation energies were 0.5 eV off for Schottky and Frenkel pairs, nearly all in halides, and a like calculation of neutral oxygen vacancies was 0.8 eV off."}, "notes": ["Only the nearest neighbours are listed, so longer bonds may be left out.", "The remaining notes are on the crystal's structure and ground state.", "Nd is calculated as trivalent, with its 4f electrons held in the core, so their moment and levels are left out. Its PAW file is pslibrary's, regenerated with an added f projector that was set by agreement with VASP.", "The gap in r²SCAN is usually too narrow, but the 4f levels that are left out, above all Pr's and Tb's, can really lie inside a wide gap, and make the real one narrower still."], "caution": "Some of these results are doubtful; see the notes after them.", "structure": {"cell": {"a": 5.184, "b": 19.056, "c": 8.261}, "sites": [["Rb", "4c", 0, 0.2299, 0.25], ["Nd", "4c", 0, 0.9933, 0.25], ["Mo", "8d", 0.0197, 0.3995, 0.5158], ["O", "8d", 0.1034, 0.3156, 0.9748], ["O", "8d", 0.2348, 0.4091, 0.683], ["O", "8d", 0.2205, 0.4015, 0.3431], ["O", "8d", 0.2452, 0.4629, 0.0011]], "relaxed_in": "r²SCAN", "starting_structure": "a measured one from the Crystallography Open Database"}, "values": {"stable_charges": null, "transition_levels": null, "formation_energy_with_fermi_level_at_valence_band_top_eV": null, "formation_energy_with_fermi_level_in_mid_gap_eV": null}, "ground_state": {"method": "r²SCAN", "program": "our DFT code", "energy_above_hull_meV_per_atom": 0, "magnetic_order_without_4f_moments": "none"}, "notes_on_the_results": {"notes": ["Charges from +3 to −1 were calculated, in a supercell of 96 atoms whose images lie 9.8 Å apart. There, at one mean-value k-point, away from Γ, VASP relaxed 17 defect structures with PBEsol, and then, with r²SCAN, the best at each charge that the defect held. A relaxation stops, often at its first step in the second functional, once it is predicted to gain under 4 meV more in the first or 8 meV in the second, and that gain is counted. One that runs out of steps may have up to 50 meV left. The size correction (after Kumagai and Oba) uses a static permittivity taken as 6.3 to 10.4 by axis. In our DFT code's perturbation theory with r²SCAN a polar vibration is too near zero in frequency to fix the permittivity, and that vibration is taken as real and very soft. Of three sites it is on the one that is lowest at a charge of −1, by 0.06 and 0.13 eV in PBEsol. Its other charges were started only there, and on another site its levels may differ. Of the four sites that O has, only three were calculated.", "The band edges are HSE06's, by our DFT code, 5.1 eV apart. Aligned by the mean electrostatic potential, HSE06's valence-band top lies 0.70 eV below r²SCAN's, and its conduction-band bottom 0.36 eV above r²SCAN's, whose gap is 4.07 eV with the supercell's settings. The 4f electrons of Nd are held in the core, so any band edge, level or trapping that they would bring is left out. Unless it is said below, a deep level stays put while those edges move, so its depth changes by that edge's shift.", "The defect's levels aren't settled, since at a charge of +1 a run didn't finish or didn't settle.", "The study goes on without counting those runs of the defect, so none of the numbers below is settled. As the Fermi level rises through the gap, the defect's charge goes from +3 to +2, then +1, then 0, then −1. (+3/+2) lies 0.49 eV above the valence-band top and 4.64 eV below the conduction-band bottom. (+2/+1) lies 1.27 eV above the valence-band top and 3.86 eV below the conduction-band bottom. (+1/0) lies 1.50 eV above the valence-band top and 3.63 eV below the conduction-band bottom. (0/−1) lies 2.42 eV above the valence-band top and 2.71 eV below the conduction-band bottom. A missing state could only deepen the acceptor level.", "At a charge of −1, it has 1 Mo at 1.80 Å and 2 Nd at 2.48 to 2.52 Å, where O had 1 Mo at 1.84 Å and 2 Nd at 2.51 to 2.60 Å. At a charge of 0, with one unpaired electron and 61% of the atoms' spin on one N, it has 1 Mo at 1.88 Å and 2 Nd at 2.56 to 2.62 Å, where O had 1 Mo at 1.84 Å and 2 Nd at 2.51 to 2.60 Å. At a charge of +1, it has 1 O at 1.57 Å and 1 Mo at 1.93 Å, where O had 1 Mo at 1.84 Å and 2 Nd at 2.51 to 2.60 Å (of which 2 Nd are now 2.89 Å away), and lies 0.7 Å off the site. At a charge of +2, with one unpaired electron and 65% of the atoms' spin on one N, it has 1 O at 1.35 Å and 1 Nd at 2.61 Å, where O had 1 Mo at 1.84 Å and 2 Nd at 2.51 to 2.60 Å (of which 1 Nd is now 3.36 Å away and 1 Mo is now 2.11 Å away), and lies 0.8 Å off the site, and one O atom has moved 1.0 Å towards the defect's site. At a charge of +3, it has 1 O at 1.25 Å and 1 Nd at 2.69 Å, where O had 1 Mo at 1.84 Å and 2 Nd at 2.51 to 2.60 Å (of which 1 Nd is now 3.42 Å away and 1 Mo is now 2.22 Å away), and lies 0.9 Å off the site, and one O atom has moved 1.1 Å towards the defect's site.", "Formation energy, not settled: 2.80 eV with the Fermi level in mid-gap (−0.32 eV at the valence-band top and 0.24 eV at the conduction-band bottom), under the conditions of growth that favour the defect most, with chemical potentials, counted from the elements at 0 K, of −1.03 eV for N and −2.99 eV for O, in equilibrium with N₂ gas at 1000 K and 1 bar, solid Rb₂MoO₄ from the Materials Project, solid NdMo₅O₈ and solid Nd₅Mo₂O₁₂ (structure by analogy). Where the energy is below zero, the defect would form until it had moved the Fermi level.", "At a charge of 0 the defect can capture an electron from the conduction-band bottom, which frees 2.71 eV. Its luminescence isn't settled, since its levels aren't, so these numbers are only for information. The atoms then move, by 3.8 amu^½ Å in mass-weighted distance, and give 1.00 eV to phonons, so the emission peaks at 1.71 eV. Of that relaxation, 0.27 eV is the correction for the cell's size, mostly for the ions' polarisation beyond it. The motion and its forces are only those within the cell. By the forces that set off that motion, the phonons' mean energy is 62 meV, and so the Huang–Rhys factor is 16. That makes the band 0.58 eV wide at half its height in the cold, and 0.64 eV at 300 K. The two states' parabolas cross 0.73 eV up, which is the classical barrier to capture without light. Any error in HSE06's gap passes into these energies.", "At a charge of +1 at least one starting structure didn't settle, or rearranged the whole cell, and is left out."]}, "run_times": {"this_property": ["Our DFT code, r²SCAN single point (48 atoms, 12 k-points): 31 s on 4 vCPUs (AMD EPYC).", "Our DFT code, HSE06 single point with band energies (48 atoms, 8 k-points, bands at 1 k-point): 2.8 min on 32 vCPUs (AMD EPYC).", "Our DFT code, r²SCAN single point with band energies (48 atoms, 24 k-points, bands at 4 k-points): 17 s on 16 vCPUs (AMD EPYC).", "Our DFT code, r²SCAN DFPT Γ-point phonons, permittivity and Born charges with their ground state (48 atoms, 12 k-points): 29 min on 16 vCPUs (AMD EPYC).", "pydefect, finite-size charge corrections, 19 runs: 2 to 3 s each on 4 vCPUs, summing to 48 s.", "Its runs, timed or not, include those on the perfect crystal, and any on an element, but not those behind its hull of competing phases."]}}